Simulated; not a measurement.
{"formula": "K4CuGe2O7", "space_group": "P-1", "property": "effective masses", "method": {"name": "r²SCAN without spin–orbit coupling or phonons, as the bare bands' conductivity masses, averaged over each edge's carriers at 300 K", "program": "The DFT code and BoltzTraP2 26.3.1"}, "notes": ["A carrier's mass is the harmonic mean over directions.", "The distance to the next band is the least at one k-point, among the states within 0.1 eV of the edge.", "The moments are held in their order, which a real crystal may have lost at 300 K. Another order, even of nearly the same energy, can halve or double a heavy mass.", "Values are capped at 50 mₑ. A heavier mass is only rough, and the interpolation's noise can make it far too light.", "The remaining notes are on the crystal's structure and ground state.", "r²SCAN can choose the wrong magnetic order, or give one to a crystal that really has none."], "caution": "Some of these results are doubtful; see the notes after them.", "structure": {"cell": {"a": 6.122, "b": 6.951, "c": 6.982, "alpha": 114.36, "beta": 98.27, "gamma": 105.91}, "sites": [["K", "2i", 0.193, 0.4262, 0.7809], ["K", "2i", 0.4415, 0.95, 0.7226], ["Cu", "1a", 0, 0, 0], ["Ge", "2i", 0.2669, 0.431, 0.2697], ["O", "1h", 0.5, 0.5, 0.5], ["O", "2i", 0.0051, 0.7461, 0.7349], ["O", "2i", 0.2776, 0.6766, 0.2625], ["O", "2i", 0.3065, 0.2209, 0.0392]], "relaxed_in": "r²SCAN", "starting_structure": "a calculated one from the Open Quantum Materials Database"}, "values": {"electron_mass_mₑ": "over 50", "electron_masses_by_direction_mₑ": {"at 24° from [110]": "over 50", "at 9° from a": "over 50", "at 4° from the normal to the ab plane": "over 50"}, "electron_density_of_states_mass_mₑ": 21, "effective_density_of_conduction_states_at_300_K_per_cm3": 2.4e+21, "distance_to_the_next_conduction_band_of_its_spin_eV": 0.92, "hole_mass_mₑ": "over 50", "hole_masses_by_direction_mₑ": {"at 8° from [110]": "over 50", "at 19° from [1−1−1]": "over 50", "at 14° from the normal to the ab plane": "over 50"}, "hole_density_of_states_mass_mₑ": 19, "effective_density_of_valence_states_at_300_K_per_cm3": 2e+21, "distance_to_the_next_valence_band_of_its_spin_eV": 0.8}, "ground_state": {"method": "r²SCAN", "program": "dft", "energy_above_hull_meV_per_atom": 38, "magnetic_order": "antiferromagnetic"}, "notes_on_the_results": {"notes": ["Electrons: 71 mₑ at 24° from [110], 190 at 9° from a and 1000 at 4° from the normal to the ab plane, with a harmonic mean of 150. Their density-of-states mass, with all bands and valleys, is 20.8 mₑ. At the edge's own wavevector, the next band of its spin lies 2.02 eV higher. Among the states within 0.1 eV of the edge, that vertical distance falls to about 0.92 eV.", "Holes: 52 mₑ at 8° from [110], 79 at 19° from [1−1−1] and 340 at 14° from the normal to the ab plane, with a harmonic mean of 86. Their density-of-states mass, with all bands and valleys, is 18.8 mₑ. At the edge's own wavevector, the next band of its spin lies 0.86 eV lower. Among the states within 0.1 eV of the edge, that vertical distance falls to about 0.80 eV.", "The gap of these bands, 1.77 eV, is well under HSE06's, 3.95, but HSE06 can overstate the gaps of such compounds, so either may be the nearer.", "The magnetic cell is twice as large as the crystal's primitive cell. That folds the bands, so the next band can be the same one, brought from another wavevector.", "The remaining notes are on the crystal's structure and ground state.", "Without a U, the gap in r²SCAN of a compound with moments on an open d shell can be several times too narrow."], "on_the_method": {"known_error": "We have no test on magnets or on bands as narrow as its electrons' and holes', whose masses depend strongly on the functional, and whose real carriers often hop as small polarons."}}, "run_times": {"this_property": ["r²SCAN single point with band energies, 5 runs (28 atoms, 90 k-points, spin-polarised): from 50 s (bands at 2 k-points) to 3.3 min (bands at 320 k-points) on 16 vCPUs (Intel Xeon), summing to 9.0 min.", "BoltzTraP2, band interpolation and Boltzmann transport (28 atoms, 4 bands, 62 irreducible k-points): 4 s on 4 vCPUs (AMD EPYC).", "Together these used 2.4 vCPU-hours."]}}